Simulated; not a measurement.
{"formula": "KGdGeSe4", "space_group": "P2_1", "property": "electric field gradients and quadrupole couplings", "method": {"name": "r²SCAN+rVV10", "program": "dft", "known_error": "In our tests on 74 crystals, none a known magnet or with a U, 83 quadrupole couplings lay typically 10% from the measured ones, but small ones can be far off, and in four salts with nearly degenerate d orbitals Fe's Mössbauer splittings were mostly 1.6 to 3 times too large."}, "notes": ["The gradients are for atoms at rest. Vzz is the tensor's principal value of largest size. A coupling is the size of eQVzz/h, for the isotope's tabulated quadrupole moment Q (Stone, IAEA, INDC(NDS)-0833, 2021). A site's number counts its element's sites in the structure's order.", "Spin–orbit coupling is left out, which can move the gradients at and beside Gd. In our tests it moved some heavy elements' by next to nothing, and Bi's in Bi₂Se₃ by over half.", "The gradient at Gd is less sure than the known error says: in our tests on three metals, Gd's was 0.4 to 1.6 times the measured one.", "The gradients are those of the magnetic state, whose order, uneven filling of the orbitals or slight distortion can give a site a gradient or an asymmetry that the structure's symmetry forbids. Where it makes a site's atoms differ, the largest is given. An NQR line leaves out the hyperfine field of that order, which would split it.", "The remaining notes are on the crystal's structure and ground state.", "The gap in r²SCAN+rVV10 is typically 20 to 30% too narrow, by our tests.", "r²SCAN+rVV10 can choose the wrong magnetic order, or give one to a crystal that really has none."], "caution": "Some of these results are doubtful; see the notes after them.", "structure": {"cell": {"a": 6.752, "b": 6.983, "c": 8.825, "beta": 107.96}, "sites": [["K", "2a", 0.2509, 0, 0.4398], ["Gd", "2a", 0.2685, 0.994, 0.9465], ["Ge", "2a", 0.2802, 0.529, 0.1784], ["Se", "2a", 0.0658, 0.5943, 0.9183], ["Se", "2a", 0.0787, 0.533, 0.349], ["Se", "2a", 0.4638, 0.2709, 0.7723], ["Se", "2a", 0.4904, 0.2536, 0.2118]], "relaxed_in": "r²SCAN+rVV10", "starting_structure": "a calculated one from the Open Quantum Materials Database"}, "values": {"sites": {"K": {"Vzz_1e21_V_per_m2": 0.85, "asymmetry": 0.23, "Vzz_axis": "at 54° to its shortest bond (to Se)", "isotope": "39K", "quadrupole_coupling_size_MHz": 1.24, "highest_NQR_line_MHz": 0.623}, "Gd": {"Vzz_1e21_V_per_m2": -7.2, "asymmetry": 0.48, "isotope": "155Gd", "quadrupole_coupling_size_MHz": 221, "highest_NQR_line_MHz": 115}, "Ge": {"Vzz_1e21_V_per_m2": -2.06, "asymmetry": 0.89, "isotope": "73Ge", "quadrupole_coupling_size_MHz": 9.77, "highest_NQR_line_MHz": 1.52}, "Se1": {"Vzz_1e21_V_per_m2": 29.5, "asymmetry": 0.25}, "Se2": {"Vzz_1e21_V_per_m2": 34.6, "asymmetry": 0.19}, "Se3": {"Vzz_1e21_V_per_m2": 28.8, "asymmetry": 0.11}, "Se4": {"Vzz_1e21_V_per_m2": 30.9, "asymmetry": 0.06}}}, "ground_state": {"method": "r²SCAN+rVV10", "program": "dft", "energy_above_hull_meV_per_atom": 0, "magnetic_order": "antiferromagnetic", "kind_of_order_is_decided_in_this_method": false}, "notes_on_the_results": {"notes": ["Where the asymmetry is near 1, Vzz's sign and axis say little.", "The remaining notes are on the crystal's structure and ground state.", "The magnetic order is undecided, since the lowest states are too close to rank with confidence.", "The gap depends on the order: in r²SCAN+rVV10 and on the same k-points, another state, with a net moment of 7.0 μB per formula unit, has a gap that is 0.05 eV narrower."]}, "run_times": {"this_property": ["r²SCAN+rVV10 single point with electric field gradients (14 atoms, 96 k-points, spin-polarised): 3.3 min on 16 vCPUs (Intel Xeon)."]}}